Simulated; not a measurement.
{"formula": "Ra2AgCl6", "space_group": "P2_1/c", "property": "relaxed structure and formation energy", "method": {"name": "r²SCAN+rVV10", "program": "dft", "known_error": "On compounds with a large volume per atom in our tests, it missed measured formation enthalpies by 0.06 eV per atom and volumes by 1.7% on average."}, "notes": ["The values with spin–orbit coupling rest on a further run, with no atom moved and the spins started along c. All the others leave it out.", "The hull is built from a list of measured and predicted phases of these elements, in the same method. Most of those were relaxed by a learned potential and then loosely by DFT, which in a few left the potential's cell as it was.", "In our tests the cohesive energies of 22 transition metals missed by 0.4 eV per atom on average, and a compound carries its elements' errors in proportion.", "A label such as Cl1 counts that element's sites, in the structure's order.", "The formation energy is relative to fcc Ag, bcc Ra and Cl₂ molecules.", "Our list of phases has no other structure of this formula, so none was compared.", "Nearly all the compounds of Ra from which the hull is built are copies of like elements' compounds, so a missing competing phase is likelier than usual.", "Radium has no stable isotope, so this crystal is radioactive.", "Without a U, the gap in r²SCAN+rVV10 of a compound with moments on an open d shell can be several times too narrow.", "r²SCAN+rVV10 can choose the wrong magnetic order, or give one to a crystal that really has none."], "caution": "Some of these results are doubtful; see the notes after them.", "values": {"formation_energy_eV_per_atom": -2.165, "energy_above_hull_meV_per_atom": 7, "cohesive_energy_eV_per_atom": 3.76, "band_gap_eV": 0.61, "gap_is_direct": false, "least_direct_gap_eV": 0.86, "density_g_per_cm3": 4.8, "volume_Å3_per_atom": 29.71, "magnetic_order": "ferromagnetic", "kind_of_order_is_decided_in_this_method": false, "net_moment_μB_per_formula_unit": 1.0, "formation_energy_with_spin_orbit_eV_per_atom": -2.163, "band_gap_with_spin_orbit_eV": 0.6, "dimensions_of_bonding": 3, "is_polar": false, "nearest_neighbours_Å": {"Ag–Cl": 2.46, "Ra–Cl": 3.18}, "neighbours": {"Ag": "6 Cl (2 at 2.46, 2 at 2.51 and 2 at 2.95 Å) [AgCl₆ octahedron, uneven bonds, angles 82 to 98°]", "Ra": "9 Cl at 3.18 to 3.53 Å", "Cl1": "1 Ag at 2.95 Å and 3 Ra (1 at 3.18, 1 at 3.22 and 1 at 3.24 Å)", "Cl2": "1 Ag at 2.46 Å and 3 Ra (1 at 3.28, 1 at 3.31 and 1 at 3.53 Å)", "Cl3": "1 Ag at 2.51 Å and 3 Ra (1 at 3.23, 1 at 3.26 and 1 at 3.30 Å)"}, "shortest_distances_of_other_pairs_Å": {"Ag–Ra": 3.99}, "lowest_mixture_of_other_formulas": [{"formula": "RaCl2", "space_group": "Pnma", "share_of_atoms": 0.667, "formation_energy_eV_per_atom": -2.971, "structure_is_by_analogy": true}, {"formula": "Ag3Cl5", "space_group": "C2/m", "share_of_atoms": 0.296, "formation_energy_eV_per_atom": -0.621, "structure_is_by_analogy": true}, {"formula": "Cl2", "space_group": "Cmce", "share_of_atoms": 0.037, "formation_energy_eV_per_atom": -0.207, "structure_is_from": "the Materials Project"}], "energy_above_that_mixture_meV_per_atom": 7}, "structure": {"cell": {"a": 6.425, "b": 8.593, "c": 11.495, "beta": 122.59}, "sites": [["Ag", "2a", 0, 0, 0], ["Ra", "4e", 0.2944, 0.114, 0.7345], ["Cl", "4e", 0.2171, 0.6859, 0.0526], ["Cl", "4e", 0.17, 0.0155, 0.2493], ["Cl", "4e", 0.3667, 0.1514, 0.0396]], "relaxed_in": "r²SCAN+rVV10", "before_relaxation": {"source": "a guess, made by putting other elements into another crystal's structure, with its cell estimated from like compounds, by learned potentials and a fit to DFT's volumes", "space_group": "P2_1/c", "cell": {"a": 6.094, "b": 8.725, "c": 11.124, "beta": 118.85}, "sites": [["Ag", "2a", 0, 0, 0], ["Ra", "4e", 0.2815, 0.1323, 0.7448], ["Cl", "4e", 0.1489, 0.6965, 0.0636], ["Cl", "4e", 0.2033, 0.0174, 0.2709], ["Cl", "4e", 0.4595, 0.1618, 0.069]]}}, "notes_on_the_results": {"notes": ["DFT reaches this structure both by itself and after a learned potential has taken the relaxation's first steps. No distortion of lower symmetry was looked for, except any that an order of spins or orbitals brings, so the crystal may be unstable against one.", "The lowest orders that were compared lie within 1 meV per magnetic atom of each other, so in this method the crystal would order only below about 10 K, if at all, unless other pairs of spins couple more strongly.", "The crystal's relaxation moved far from the starting structure.", "Through its 6 Cl, Ag shares faces with 4 Ra, edges with 2 Ra, and corners with 2 Ra. Through its 9 Cl, Ra shares faces with 2 Ag and 2 Ra, edges with 1 Ag and 2 Ra, and corners with 1 Ag and 8 Ra.", "The magnetic order is undecided, since the lowest states are too close to rank with confidence.", "The gap depends on the order: in r²SCAN+rVV10 and on the same k-points, another state, with opposed spins and no net moment, has a gap that is 0.06 eV wider.", "The band gap runs from the top of the valence bands at Γ in the majority spin to the bottom of the conduction bands at a point near k = (0.18, 0, 0.02) in the other. At their nearest, the two edges' k-points lie 0.21 Å⁻¹ apart. The least direct gap within one spin lies at Γ. Here k is in the reciprocal axes of the conventional cell."]}, "run_times": {"relaxation_and_ground_state": ["The learned potential PET-MAD, first guess at the structure, which DFT may not use (18 atoms): 21 s on 4 vCPUs (AMD EPYC).", "r²SCAN+rVV10 single point, 16 runs (spin-polarised): from 31 s (18 atoms, 24 k-points, light settings) to 6.1 min (36 atoms, 48 k-points) on 16 vCPUs (Intel Xeon), summing to 25 min.", "r²SCAN+rVV10 single point (18 atoms, 24 k-points, light settings): 57 s on 4 vCPUs (Intel Xeon).", "r²SCAN+rVV10 relaxation, 4 runs (18 atoms, spin-polarised): from 65 s (24 k-points, 2 steps) to 13 min (90 k-points, 14 steps) on 16 vCPUs (Intel Xeon), summing to 20 min.", "r²SCAN+rVV10 single point with band energies, 3 runs (18 atoms, spin-polarised): from 88 s (24 k-points, bands at 16 k-points) to 3.0 min (96 k-points, bands at 96 k-points) on 16 vCPUs (Intel Xeon), summing to 6.5 min.", "r²SCAN+rVV10+SOC single point with band energies (18 atoms, 24 k-points, bands at 16 k-points): 8.2 min on 16 vCPUs (Intel Xeon).", "Together these used 16 vCPU-hours."]}}